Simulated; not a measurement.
{"formula": "Mn2NiAuN", "space_group": "P4/mmm", "property": "magnetic ground state among collinear orders", "method": {"name": "r²SCAN", "program": "dft", "known_error": "On metals of V to Ni other than oxides and halides in our tests, it told rightly whether a magnet has a net moment or is an antiferromagnet in 82 of 96, made strong magnets' net moments 14% too large on average, and gave moments to 13 of 22 that have no magnetic order. Its competing phases and elements may have used any of our builds. Put on one zero, their energies agreed within 0.13 meV per atom in nine of ten, but about one magnetic run in fifty ended in another state."}, "notes": ["The moments are spins alone, and a site's is that within a sphere whose radius is about 0.4 of its atom's shortest bond.", "The values with spin–orbit coupling rest on a further run, with no atom moved and the spins started along c. All the others leave it out.", "Plain r²SCAN's moments in the antiferromagnetic metals that we tested were about right where the measured ones are large, but 1 to 2 μB too high where those are about 2 μB or less. Plain r²SCAN also gives moments, small or large, to many metals that have no magnetic order.", "r²SCAN's large moments on Mn made several metals' volumes over 5% too large in our tests."], "caution": "Some of these results are doubtful; see the notes after them.", "values": {"magnetic_order": "antiferromagnetic", "kind_of_order_is_decided_in_this_method": true, "net_moment_μB_per_formula_unit": 0.0, "site_moments_μB": {"Mn": [3.34, -3.34]}, "with_spin_orbit": {"sizes_of_spin_moments_μB": {"Mn": 3.34}}, "without_it_on_the_same_k_points": {"sizes_of_spin_moments_μB": {"Mn": 3.34}}, "list_of_orders": [{"order": "the ground state's order (spins opposed in all of the Mn–Mn pairs at 2.84 Å, all at 3.83 Å, none of the other Mn–Mn pairs at 4.02 Å and none of the bridged Mn–Mn pairs at 4.02 Å)", "energy_meV_per_magnetic_atom": -89}, {"order": "spins opposed in none of the Mn–Mn pairs at 2.84 Å, all at 3.83 Å, none of the other Mn–Mn pairs at 4.02 Å and none of the bridged Mn–Mn pairs at 4.02 Å", "energy_meV_per_magnetic_atom": -78}, {"order": "spins opposed in half of the Mn–Mn pairs at 2.84 Å, none at 3.83 Å, all of the other Mn–Mn pairs at 4.02 Å and all of the bridged Mn–Mn pairs at 4.02 Å", "energy_meV_per_magnetic_atom": -23}, {"order": "parallel spins", "energy_meV_per_magnetic_atom": 0}]}, "structure": {"cell": {"a": 4.02, "c": 3.826}, "sites": [["Mn", "2e", 0, 0.5, 0.5], ["Ni", "1a", 0, 0, 0], ["Au", "1c", 0.5, 0.5, 0], ["N", "1b", 0, 0, 0.5]], "relaxed_in": "r²SCAN", "starting_structure": "a calculated one from the Open Quantum Materials Database"}, "ground_state": {"method": "r²SCAN", "program": "dft", "energy_above_hull_meV_per_atom": 0}, "notes_on_the_results": {"notes": ["By their coarse meshes of k-points, the list's energies can be several meV off.", "Spins are opposed in all of the Mn–Mn pairs at 2.84 Å and in all at 3.83 Å. The pairs that N bridges at over 140° are Mn–N–Mn at 4.02 Å (180°), all parallel.", "This is the lowest state found from nine collinear starts. The list's distances and energies, per Mn, are from rougher runs with fewer k-points, on the structure relaxed from parallel spins. With the full k-points, and relaxed only where that promised a gain, this state lies 87 meV per Mn below parallel spins. Relaxing this order promised next to no gain, so its structure is the one to which the parallel start relaxed. The list leaves out further states, from +12.6 up."]}}